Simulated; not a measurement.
{"step": "(CH3)2NNH2* → CH3N(CH2)NH2* + H*", "covered_by": "dmbd*, 2 in the cell, or 1.3 a nm²", "abbreviations": {"dmbd": "2,3-dimethylbutadiene, C6H10"}, "face": "Ru(0001)", "about": "Part of a network of reactions for the thermal atomic layer deposition of Ru on itself. The slab was cut from the crystal at rev-vdW-DF2's lattice (a = 2.711, c = 4.276 Å), and is 6.4 Å thick, with its lowest 50% of atoms held. In rev-vdW-DF2's tests of this slab with Cl, CO and an adatom, a finer k-mesh than the energies' moved an energy of adsorption by up to 0.01 eV (0.5%), a wider cell (where the site was the same) by 0.01 eV (0.6%), and more held layers by 0.07 eV (3.3%), where the percentages are of those energies' mean size.", "method": "Plane-wave PAW DFT in our DFT code. rev-vdW-DF2 made the structures and vibrations, from starts that learned potentials proposed, and r²SCAN+rVV10, optB88-vdW and RPBE are single points on those structures. optB88-vdW is close kin to rev-vdW-DF2, so their agreement shows little. RPBE has no dispersion, so it binds large fragments too weakly, to the slab and to each other. A star marks what is adsorbed. Energies are electronic, with no zero-point energy unless they say so. PET-MAD ran with D3 dispersion. The slab is Ru100, with its lowest 50 atoms held, in a cell of 1.59 nm² by 25 Å, with a dipole correction. Its k-mesh is 2×2 shifted for structures and 3×3 shifted for energies, which are extrapolated from a Gaussian smearing of 0.2 eV. Each energy had a search for lower electronic states. rev-vdW-DF2's also tested for a magnet, and the other methods have spin only where it found one. In a bond or a structure the slab's atoms are marked (s) and the layer's (l), and z is from the slab's highest atom under the layer alone. Atoms count as bonded within 1.22 times the sum of their covalent radii plus 0.1 Å, and hollows of different stacking aren't told apart. Wavenumbers are with the slab held still, so by the reduced mass the stretch of a bond to one of its atoms is too low, by up to about half where that atom is much the lighter. The layer is held still too, so the stretch of a heavy atom's bond to one of its light atoms can be several times too low. The layer's copies are spectators, and whatever the equation names is added to them. Every structure has that same count, which stay whole on the slab but are arranged anew, and its energy is taken against the layer alone, as its own search arranged it, which needn't be the lowest way. What is added can squeeze the spectators into the rest of a small cell, which can cost more than on a wide face at this coverage. Only a metal atom that is added, bare or in a complex, may bond to spectators, and not if one of its ligands is their like. Any other bond to one counts as another species, and so as another step. Whether such a layer would form, or last at a process's temperature, isn't tested here. Each reactant and product is at its lowest found, in a cell of its own with the whole layer.", "the_layer_alone_in_rev-vdW-DF2": {"copies_by_their_bonds": {"C to 1 Ru (×2); C to 2 Ru; C to 3 Ru; H to 1 Ru (×2)": 1, "C to 1 Ru (×3); C to 3 Ru": 1}}, "search": "The learned potential PET-MAD began 18 scans and 40 guesses with the bonds half made, tried tops in 112 further arrangements of the spectators, and refined the lowest. DFT tried 3 of its lowest paths, and a lower one may exist. Moves between sites, of the spectators too, are taken to be faster than the step.", "known_errors": ["Against 15 barriers of small molecules on Ru, Rh, Ir and NiAl, derived from measurements (three are those of functionals that match molecular beams, one of them RPBE), the mean absolute error was 0.41 eV (46% of the mean size) in rev-vdW-DF2, 0.50 (55%) in r²SCAN+rVV10, 0.35 (39%) in optB88-vdW and 0.16 (18%) in RPBE. On average rev-vdW-DF2 put the 7 from the gas 0.56 eV (77%) too low, the 5 splittings on the surface 0.29 eV (31%) too low and the 3 recombinations 0.28 eV (22%) too high. In rev-vdW-DF2, 29 differences between them of over 0.2 eV (0.87 on average) were 58% off, and 86% had the right sign. So rev-vdW-DF2 missed our pass mark (0.2 eV and 25%, with differences under 50% off and 85% right in sign). RPBE met it. Trends between faces are barely tested. No measured case had a halogen, a precursor or a large ligand, or was on Mo or a silicide.", "That check is of clean faces. Among spectators only two values were checked, water's binding among O on Ru and CO's barrier to burning among O on Rh (with 0.44 of a layer, against the measured 0.5), and the mean absolute error was 0.18 eV (20% of the mean size) in rev-vdW-DF2, 0.33 (37%) in r²SCAN+rVV10, 0.18 (21%) in optB88-vdW and 0.27 (30%) in RPBE. These are too few for a pass.", "A lower arrangement may exist. A fragment that is no step's reactant has seldom had such a start.", "Of 161 random states and tops on covered faces, a search twice as long from another seed found one lower by over 0.1 eV for 29 (18%), by 1.12 eV at most, and only a higher one for 25. It found one for 1 of the 2 that had none.", "In 14 random cases with no spin in the narrower cells, VASP's r²SCAN+rVV10 gave the saddles' heights over their two ends within 0.008 eV of this program's on average (1.0% of their mean size), and 0.04 eV at worst."], "outcome": "The top is a saddle that was converged on DFT's forces, with a negative curvature along its mode. DFT relaxations from its two sides gave the structures before and after it. Those could stop at 0.05 eV/Å, so either may be a shelf and no true minimum.", "top_above_the_reactants_eV": {"covered": {"rev-vdW-DF2": 0.62, "r²SCAN+rVV10": 0.64, "optB88-vdW": 0.71, "RPBE": 0.8, "range": "0.18 eV, 26% of their mean size (0.09 eV without RPBE)"}, "clean": {"rev-vdW-DF2": 0.55, "r²SCAN+rVV10": 0.54, "optB88-vdW": 0.66, "RPBE": 0.7}}, "top_above_the_free_molecule_eV": {"covered": {"rev-vdW-DF2": -0.85, "r²SCAN+rVV10": -1.05, "optB88-vdW": -0.78, "RPBE": 0.66, "range": "1.71 eV, 205% of their mean size (0.27 eV without RPBE)", "signs": "differ, but only by RPBE's"}, "clean": {"rev-vdW-DF2": -1.26, "r²SCAN+rVV10": -1.52, "optB88-vdW": -1.15, "RPBE": 0.21}}, "rise_of_the_top_from_the_clean_face_eV": {"rev-vdW-DF2": 0.41, "r²SCAN+rVV10": 0.47, "optB88-vdW": 0.37, "RPBE": 0.45, "range": "0.10 eV, 24% of their mean size (0.10 eV without RPBE)", "signs": "agree"}, "rates": {"about": "By transition-state theory, at kT/h over the highest in free energy of the top and the two sides, with no tunnelling, diffusion or count of equivalent paths. Where two fragments meet, a constant is per site, and is to be multiplied by both coverages. The adsorbate's atoms vibrate harmonically on a rigid slab, with imaginary modes and those under 50 cm⁻¹ raised to that, which understates the entropy of what is loosely bound. They leave out the layer's own vibrations and the entropy of its arrangements. The products apart have no energy here, so no rise to them is counted.", "°C": [200, 300, 400], "forward": {"rev-vdW-DF2_zero_point_change_to_the_top_eV": -0.16, "rev-vdW-DF2_prefactor_over_the_top_at_300_°C_per_s": "2.7e+12", "log10_rate_constant_per_s": {"rev-vdW-DF2": [7.5, 8.4, 9.0], "r²SCAN+rVV10": [7.3, 8.3, 8.9], "optB88-vdW": [6.5, 7.6, 8.3], "RPBE": [5.6, 6.9, 7.7], "range": [1.9, 1.5, 1.3], "range_without_RPBE": [1.0, 0.8, 0.7]}}, "from_the_gas": {"about": "Of an ideal gas that is trapped at every collision, and then either leaves or takes this step, on 15 sites a nm². It assumes a free way to where the path begins, which may be a ready hole in the layer, so the real chance may be orders of magnitude lower.", "collisions_per_site_and_s_at_10_Pa": [10000.0, 9500.0, 8700.0], "log10_chance_per_collision_if_the_way_in_is_free": {"rev-vdW-DF2": [0.0, 0.0, 0.0], "r²SCAN+rVV10": [0.0, 0.0, 0.0], "optB88-vdW": [0.0, 0.0, 0.0], "RPBE": [-11.7, -10.5, -9.7], "range": [11.7, 10.5, 9.7], "range_without_RPBE": [0.0, 0.0, 0.0]}}}, "in_rev-vdW-DF2": {"apart": {"(CH3)2NNH2*": "N to 1 Ru (×2)", "H*": "H to 3 Ru"}, "along_the_path": {"before": {"eV_against_the_top_on_the_structures_mesh": -0.56, "parting_C1–H3_Å": 1.1, "bonded": "N to 1 Ru (×2)"}, "top": {"eV_against_the_top_on_the_structures_mesh": 0.0, "parting_C1–H3_Å": 1.45, "bonded": "C to 1 Ru; H to 1 Ru; N to 1 Ru (×2)"}, "after": {"eV_against_the_top_on_the_structures_mesh": -1.02, "parting_C1–H3_Å": 2.7, "bonded": "C to 1 Ru; H to 3 Ru; N to 1 Ru (×2)"}}, "at_the_top": {"bonds_to_the_slab_Å": {"C1–Ru(s)": [2.28], "H3–Ru(s)": [1.68], "N5–Ru(s)": [2.31], "N10–Ru(s)": [2.19]}, "own_bonds_Å": {"C1–N5": 1.48, "N5–C6": 1.48, "N5–N10": 1.46}, "bader_charge_e": -0.03, "bader_charges_e": {"C1": 0.14, "N5": -0.64, "C6": 0.29, "N10": -0.68}, "work_function_eV": {"the_layer_alone": 4.05, "with_it": 3.4}, "wavenumbers_cm-1": "976i 112 125 138 204 268 299 329 400 437 488 564 594 768 776 924 1003 1026 1092 1109 1169 1190 1271 1374 1394 1419 1433 1531 1854 2829 2890 2964 2993 3033 3186 3284", "to_the_nearest_spectators_Å": ["H11–H(l) 2.42", "H9–H(l) 2.49"], "structure_Å": "C1 0.00 0.00 2.13; H2 0.92 -0.59 2.20; H3 -0.20 1.24 1.40; H4 -0.06 0.62 3.04; N5 -1.16 -0.91 2.07; C6 -1.23 -1.82 3.22; H7 -1.28 -1.25 4.17; H8 -2.10 -2.48 3.11; H9 -0.32 -2.45 3.21; N10 -2.34 -0.05 2.01; H11 -3.17 -0.64 2.17; H12 -2.29 0.68 2.73; Ru(s) 0.25 0.55 -0.07; Ru(s) -1.13 -1.79 -0.07; Ru(s) -2.52 0.54 -0.10; H(l) -5.24 -1.57 3.03; H(l) 0.55 -4.34 1.86"}}, "notes": ["Some of the clean face's values are from a cell of another width."], "doubts": ["The barrier to getting through the layer from the gas has no estimate here, and may be what limits this step."], "run_times": ["a search for a fragment's layers with the learned potential PET-MAD (212 atoms): 4,407 s on 16 vCPUs (AMD EPYC).", "anneals by molecular dynamics, and relaxations with a learned potential, and not DFT (132 atoms): 113 s on one shared H100.", "relaxations with a learned potential, and not DFT (132 atoms): 1 s on one shared H100.", "rev-vdW-DF2 relaxation of a slab in our DFT code, 4 runs (132 atoms): 158 to 423 s each on 16 vCPUs (AMD EPYC).", "a run of our DFT code that needed more memory (132 atoms): 815 s on 16 vCPUs (AMD EPYC).", "rev-vdW-DF2 single point on a slab in our DFT code, with a search for lower electronic states (132 atoms): 463 s on 32 vCPUs (AMD EPYC).", "a search for a fragment's poses with the learned potential PET-MAD (112 atoms): 613 s on 16 vCPUs (AMD EPYC).", "a search for a step's saddles with the learned potential PET-MAD, 2 runs (112 to 144 atoms): 1,341 to 1,549 s each on 16 vCPUs (AMD EPYC, Intel Xeon).", "a search for a fragment's poses among spectators with the learned potential PET-MAD (144 atoms): 644 s on 16 vCPUs (AMD EPYC).", "rev-vdW-DF2 search for a saddle and its ends in our DFT code, with the learned potential PET-MAD choosing the steps (144 atoms): 3,104 s on 16 vCPUs (Intel Xeon).", "r²SCAN+rVV10 single point on a slab in our DFT code, with a search for lower electronic states, 2 runs (132 to 144 atoms): 349 to 592 s each on 16 vCPUs (AMD EPYC).", "optB88-vdW single point on a slab in our DFT code, with a search for lower electronic states, 2 runs (132 to 144 atoms): 102 to 104 s each on 16 vCPUs (AMD EPYC).", "RPBE single point on a slab in our DFT code, with a search for lower electronic states, 2 runs (132 to 144 atoms): 103 to 197 s each on 16 vCPUs (AMD EPYC, Intel Xeon).", "rev-vdW-DF2 single point on a slab in our DFT code, with a search for lower electronic states, 2 runs (132 to 144 atoms): 83 to 763 s each on 16 vCPUs (AMD EPYC).", "rev-vdW-DF2 force constants of an adsorbate by finite differences in our DFT code, 2 runs (144 atoms): 1,858 to 2,137 s each on 16 vCPUs (AMD EPYC, Intel Xeon)."]}